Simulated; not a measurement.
{"formula": "Y3Mg2Ir2PdZn", "space_group": "Amm2", "property": "surface energy and work function", "of": {"face": "(0 1 1)", "terminations": ["half a plane of Mg, with YMgPd at 1.59 Å beneath it as cut", "half a plane of Mg, with Ir at 0.54 Å beneath it as cut"]}, "method": {"name": "r²SCAN on a slab", "program": "dft", "known_error": "In our r²SCAN tests, work functions were 0.2 eV too low on average and up to 0.7 (37 faces of 16 crystals), and five elements' mean surface energies within 21% of measurement; compounds' are untested."}, "notes": ["The surface stress is rough: in our test on one face of a metal, it went from 0.8 to 1.9 N/m with the mesh and the thickness.", "The cut leaves half of one plane on each side, and a face that ends in a whole plane can have very different values.", "The cut breaks 17.4 Y–Mg (3.19 to 3.35 Å), 7.0 Mg–Ir (2.79 to 2.81 Å), 7.0 Y–Ir (2.99 Å), 3.5 Mg–Pd (2.69 Å), 3.5 Y–Pd (3.20 Å), 1.7 Mg–Mg (3.08 Å) and 1.7 Mg–Zn (3.15 Å) bonds per nm², for the two new faces together.", "The slab's two sides differ, so its energy and stress are their means, and any pair of numbers is in the order of the terminations.", "The slab is bare and stoichiometric. A learned potential (PET-OMat) chose its cut and starting positions, from which r²SCAN relaxed it, with its middle held. A reconstruction may have been missed, and no other thickness was tried.", "The values leave out spin–orbit coupling."], "structure": {"cell": {"a": 3.953, "b": 12.596, "c": 7.287}, "sites": [["Y", "2a", 0, 0, 0], ["Y", "4d", 0, 0.2029, 0.3594], ["Mg", "4e", 0.5, 0.1221, 0.6949], ["Ir", "4e", 0.5, 0.1672, 0.0699], ["Pd", "2a", 0, 0, 0.5613], ["Zn", "2b", 0.5, 0, 0.3181]], "relaxed_in": "r²SCAN", "starting_structure": "a calculated one from the Open Quantum Materials Database", "slab": {"atoms": 36, "thickness_A": 12.6, "surface_cell": {"a": 3.95, "b": 14.55, "gamma": 90.0}}}, "values": {"mean_surface_energy_J_per_m2": 1.25, "work_function_eV": [3.35, 3.63], "mean_tensile_surface_stress_averaged_over_directions_N_per_m": 0.8, "outer_atoms_move_out_from_slab_middle_A": [{"Mg": 0.08}, {"Mg": 0.04}]}, "ground_state": {"method": "r²SCAN", "program": "dft", "energy_above_hull_meV_per_atom": 3, "magnetic_order": "none"}, "notes_on_the_results": {"notes": ["Another cut of this face gives 1.23 J/m², as the mean of its two sides."]}, "run_times": {"this_property": ["The learned potential PET-OMat, first guess at the structure, which DFT may not use (9 atoms): 9 s on 4 vCPUs (AMD EPYC).", "The learned potential PET-OMat, screening and relaxations of candidate slabs, 4 runs (at most 112 atoms): from 39 s (1 face) to 2.8 min (12 faces) on 16 vCPUs (AMD EPYC), summing to 5.5 min.", "r²SCAN relaxation in a fixed cell, 5 runs (cell with vacuum): from 34 s (18 atoms, 50 k-points, 4 steps) to 2.2 min (36 atoms, 30 k-points, 4 steps) on 16 vCPUs (Intel Xeon), summing to 6.7 min.", "r²SCAN single point, 10 runs: from 20 s (18 atoms, 112 k-points, cell with vacuum) to 2.5 min (54 atoms, 35 k-points, cell with vacuum) on 16 vCPUs, summing to 12 min.", "Together these used 6.4 vCPU-hours.", "These runs were for 5 cuts of its faces together."]}}